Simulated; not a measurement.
{"film": "amorphous InGaZnO₄", "defect": "an oxygen vacancy", "method": "Plane-wave PAW DFT in VASP 6.6.1, with the potentials In_d, Ga_d_GW, Zn, O and H, at 450 eV, in a periodic amorphous cell of about 72 metal atoms, made self-consistent at the one k-point (¼, ¼, ¼). Each run begins with a rough one in PBEsol, which in a charged cell gives a BRMIX warning, as it starts from neutral atoms. Every run is a single point at a structure that r²SCAN relaxed in our DFT code, in a cell that a learned potential had quenched. A defect's structure is a minimum from a search about one site. It needn't be the lowest there, nor its charge the stable one. The cell has one defect for about 100 O, and a uniform background cancels any charge. Its O are matched to the perfect film's by the least movement, which also names any vacant site, and a distance from the defect is from the nearest of that site and its H. r²SCAN and LAK are meta-GGAs, and HSE06 is a screened hybrid. A hyperfine coupling, as ESR or ENDOR sees it, is between the cell's one unpaired electron and a nucleus, with the atoms at rest, scalar relativity and no spin–orbit coupling. It has an isotropic (Fermi contact) part and a dipolar one, and its principal values include both. The core's polarisation is included for O, and left out for the metals. The nuclear g-factors are 5.586 for ¹H, −0.758 for ¹⁷O, 1.231 for ¹¹⁵In, 1.344 for ⁶⁹Ga and 0.350 for ⁶⁷Zn, from PySCF's table. An atom's spin is that within its own sphere, so the atoms' spins add up to less than one, and H's small sphere holds only about 37% of a neutral H atom's. The spread is the share of the atoms over which the spin lies, by the participation ratio of their spins' sizes. The pattern's standard deviation is that in field of all the ESR lines together, resolved splittings included, from the couplings of all the cell's In, Ga and H, taken as those isotopes, over all directions, at a g of 2 and in a much greater field. It isn't one line's width, and where one nucleus gives most of it, ESR may see separate lines. In, Ga and Zn count as bonded to O within 2.65, 2.35 and 2.5 Å, and to H within 2.45, 2.2 and 2.25, and H to O within 1.3.", "film's_making": "The film is modelled by 8 cubic, periodic and stoichiometric cells of 168 atoms, with no surface and no hydrogen of their own. A learned potential cooled each from a melt, at 10 K/ps from 1,900 to 700 K, at no pressure. r²SCAN relaxed the cells to zero pressure, though a cube keeps a shear stress of about 1 GPa, and aged them: it put a vacancy (neutral, and +2) or a proton at each O, or a hydride beside each metal atom, relaxed, undid that and relaxed again, and kept any form that was over 0.04 eV lower with no O–O or metal–metal bond. A wider search can still find lower ones. A sputtered or ALD film isn't made so, and its structure may differ.", "known_errors": "Such a form is almost never the stable one, and many sites have none. Of about 2,100, 99% lay over the mean of the two neighbouring charges in HSE06, and a neutral H atom by 1.7 to 3.2 eV. In eight small radicals in r²SCAN, each element's largest principal values were on average within 3% of those of PySCF with all electrons. In another, whose spin lies in a p orbital of O, r²SCAN's isotropic part there was 50% too large, and HSE06's 4%. At a Zn with spin in its d shell, the core's term that is left out can exceed the isotropic coupling. In six defects' cells in r²SCAN, four k-points moved the largest isotropic coupling by at most 3%, though in three the gap closed, so a larger cell, which wasn't tried, might not hold the electron so. LAK's and HSE06's values are at r²SCAN's structure, and would differ at their own. No second code has repeated a film.", "lab_check": "Against the largest principal values at ten nuclei, of interstitial Zn in ZnSe, H in CaF₂, muonium in MgO and the radicals ZnH, GaO and InO, HSE06's median miss was 5%, with eight within 30%, which passes our bars of 15% and three quarters. r²SCAN's was 5%, and LAK's 6%. But the only Ga and In among them, in GaO and InO, were 46 and 68% too small in HSE06, 30 and 44% in r²SCAN, and 10 and 12% in LAK. We found no measured coupling of a vacancy, or in a film.", "series": "Hyperfine couplings: oxygen vacancies in amorphous InGaZnO₄", "cell": {"name": "cell 7, site 114", "atoms_with_no_defect": "In24 Ga24 Zn24 O96", "side_Å": 12.85, "film's_density_g/cm³": 5.84}, "charge": "+1", "metals_about_the_vacant_site_in_the_perfect_film": "InGaZn2", "atoms_within_4_Å_of_the_defect_or_described_below,_by_their_numbers_in_this_cell,_xyz_in_Å": "the vacant site: 0.00 0.00 0.00; Ga 31: -1.27 -1.17 0.53; Zn 55: 1.82 -0.89 -0.45; Zn 53: 0.71 1.32 1.51; O 129: -2.53 -0.23 -0.44; O 164: 2.42 0.38 0.93; In 20: -1.74 1.58 -1.26; O 98: 1.99 0.48 -1.91; O 140: -1.20 -1.00 2.33; O 113: 0.62 -2.12 -1.79; O 128: -0.94 1.91 2.32; O 163: 1.19 2.92 0.49; O 85: -1.49 0.01 -2.82; In 21: 0.49 -0.50 -3.16; O 99: -1.50 -2.88 -0.19; O 119: -0.13 2.55 -2.11; O 92: 1.04 0.51 3.31; In 18: 2.98 2.01 -0.38; In 0: 0.63 -1.63 3.36; O 78: -2.93 2.54 0.27; Ga 38: -0.61 -3.54 -1.62; In 10: 2.20 -3.30 -2.68; In 22: 4.00 -0.33 2.29", "about_this_form": ["The perfect film here is a lower form of the cell, to which the search for this defect led."], "electrons": "one more than O²⁻, OH⁻, H⁻ and H₂ need", "spin's_spread": {"r²SCAN": 0.054, "LAK": 0.053, "HSE06": 0.046}, "atom_with_the_most_spin_in_its_sphere": {"r²SCAN": "Ga 31", "LAK": "Ga 31", "HSE06": "Ga 31"}, "nuclei,_which_are_any_H_and_the_atoms_with_the_most_spin_or_contact_density": [{"nucleus": "⁶⁹Ga of atom 31", "neighbours": "O at 1.81, 1.85 and 1.87 Å; nearest metal Ga at 3.10 Å", "from_the_defect_Å": 1.8, "in_the_perfect_film": "O at 1.82, 1.85, 1.87 and 1.90 Å; nearest metal In at 3.03 Å", "moved_from_there_Å": 0.13, "spin_in_s,_p_and_d": {"r²SCAN": "0.063 0.077 0.012", "LAK": "0.063 0.076 0.012", "HSE06": "0.065 0.080 0.014"}, "isotropic_coupling_MHz": {"r²SCAN": 1215, "LAK": 1226, "HSE06": 1239}, "principal_values_MHz": {"r²SCAN": [1160, 1163, 1322], "LAK": [1167, 1169, 1342], "HSE06": [1181, 1184, 1351]}}, {"nucleus": "¹⁷O of atom 140", "neighbours_(and_how_many_O_each_metal_has)": "Ga at 1.81 Å (3 O), Zn at 2.06 Å (4 O), In at 2.19 Å (5 O)", "from_the_defect_Å": 2.81, "in_the_perfect_film": "Ga at 1.82 Å (4 O), Zn at 2.01 Å (4 O), In at 2.18 Å (5 O)", "moved_from_there_Å": 0.08, "spin_in_s,_p_and_d": {"r²SCAN": "0.006 0.080 0.000", "LAK": "0.006 0.085 0.000", "HSE06": "0.007 0.078 0.000"}, "isotropic_coupling_MHz": {"r²SCAN": -55.0, "LAK": -57.6, "HSE06": -54.7}, "principal_values_MHz": {"r²SCAN": [-38.6, -39.4, -86.9], "LAK": [-41.6, -42.4, -88.8], "HSE06": [-38.0, -39.1, -86.9]}}, {"nucleus": "¹⁷O of atom 129", "neighbours_(and_how_many_O_each_metal_has)": "Ga at 1.85 Å (3 O), Zn at 1.92 Å (5 O), In at 2.14 Å (5 O), Zn at 2.16 Å (4 O)", "from_the_defect_Å": 2.58, "in_the_perfect_film": "Ga at 1.85 Å (4 O), Zn at 1.92 Å (4 O), Zn at 2.00 Å (4 O), In at 2.23 Å (6 O)", "moved_from_there_Å": 0.24, "spin_in_s,_p_and_d": {"r²SCAN": "0.005 0.043 0.000", "LAK": "0.005 0.047 0.000", "HSE06": "0.006 0.042 0.000"}, "isotropic_coupling_MHz": {"r²SCAN": -44.9, "LAK": -46.0, "HSE06": -47.5}, "principal_values_MHz": {"r²SCAN": [-36.0, -36.2, -62.5], "LAK": [-36.9, -37.4, -63.7], "HSE06": [-38.4, -38.7, -65.4]}}, {"nucleus": "⁶⁷Zn of atom 55", "neighbours": "O at 1.96, 1.97, 2.01 and 2.17 Å; nearest metal Ga at 2.99 Å", "from_the_defect_Å": 2.08, "in_the_perfect_film": "O at 2.00, 2.03, 2.04, 2.07 and 2.31 Å; nearest metal Ga at 3.00 Å", "moved_from_there_Å": 0.18, "spin_in_s,_p_and_d": {"r²SCAN": "0.017 0.016 0.010", "LAK": "0.015 0.015 0.011", "HSE06": "0.017 0.016 0.008"}, "isotropic_coupling_MHz": {"r²SCAN": 76.1, "LAK": 67.9, "HSE06": 74.2}, "principal_values_MHz": {"r²SCAN": [71.2, 74.6, 82.6], "LAK": [62.7, 66.2, 74.9], "HSE06": [69.4, 72.3, 80.8]}}, {"nucleus": "¹¹⁵In of atom 10", "neighbours": "O at 2.03, 2.10, 2.12, 2.17 and 2.24 Å; nearest metal Ga at 2.96 Å", "from_the_defect_Å": 4.79, "in_the_perfect_film": "O at 2.04, 2.12, 2.13, 2.15 and 2.23 Å; nearest metal Ga at 2.99 Å", "moved_from_there_Å": 0.1, "spin_in_s,_p_and_d": {"r²SCAN": "0.002 0.001 0.000", "LAK": "0.002 0.001 0.000", "HSE06": "0.002 0.001 0.000"}, "isotropic_coupling_MHz": {"r²SCAN": 57.3, "LAK": 47.1, "HSE06": 48.2}, "principal_values_MHz": {"r²SCAN": [55.7, 55.8, 60.3], "LAK": [45.4, 45.5, 50.3], "HSE06": [46.6, 46.7, 51.3]}}, {"nucleus": "¹¹⁵In of atom 22", "neighbours": "O at 2.09, 2.17, 2.19, 2.20, 2.33 and 2.60 Å; nearest metal Ga at 3.13 Å", "from_the_defect_Å": 4.62, "in_the_perfect_film": "O at 2.13, 2.16, 2.17, 2.25, 2.29 and 2.49 Å; nearest metal Ga at 3.11 Å", "moved_from_there_Å": 0.11, "spin_in_s,_p_and_d": {"r²SCAN": "0.002 0.001 0.001", "LAK": "0.001 0.001 0.000", "HSE06": "0.001 0.001 0.000"}, "isotropic_coupling_MHz": {"r²SCAN": 49.5, "LAK": 36.6, "HSE06": 39.8}, "principal_values_MHz": {"r²SCAN": [48.1, 48.4, 51.9], "LAK": [35.2, 35.4, 39.1], "HSE06": [38.4, 38.6, 42.5]}}], "ESR_pattern's_standard_deviation_mT": {"whole": {"r²SCAN": 49.7, "LAK": 49.7, "HSE06": 50.2}, "without_the_nucleus_that_adds_most": {"r²SCAN": 10.2, "LAK": 7.8, "HSE06": 8.1}}, "run_times": ["r²SCAN single point with spin, and hyperfine couplings, in VASP (167 atoms): 2,125 s on 16 vCPUs (Intel Xeon).", "LAK single point with spin, and hyperfine couplings, in VASP (167 atoms): 2,021 s on 16 vCPUs (Intel Xeon).", "HSE06 single point with spin, and hyperfine couplings, in VASP (167 atoms): 5,836 s on 32 vCPUs (AMD EPYC)."]}